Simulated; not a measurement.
{"series": "Guests put into the same voids of amorphous W₂N, in which only the guest changes", "guest": "B", "host": "amorphous W₂N", "what": "One extra B atom, put in turn into each cell's roomiest void and the roomiest that lies 4.5 Å or more from that, and the lowest way that was found out of the place in which it comes to rest. That can be the site of a host atom, which it has pushed away. These are single hops, often uphill or with neighbours moving too, and not a path across the film.", "method": "Plane-wave PAW DFT in our DFT code, in neutral cells at the host's own lattice, with a Gaussian smearing of 0.1 eV and no vibrational terms. r²SCAN relaxed the atoms to about 0.025 eV/Å, and ran climbing-image elastic bands to 0.06, at the one k-point (¼, ¼, ¼) and without the program's default test that a top has only one unstable direction. Its energies are single points with a search for lower electronic states, on a shifted 2×2×2 mesh, with a smooth cutoff centred on 510 eV, and are extrapolated to no smearing. PBEsol and RPBE have the same structures, scaled to the host's volume in that functional, with no relaxation or search of their own, so a very low barrier can come out negative. They start from r²SCAN's state, or for a foreign guest from V to Ni afresh, with a moment on it.", "search": "The learned potential PET-MAD-S 1.6 let the guest fall, up to six times, to any lower state that it found within 2 Å or behind a barrier under 0.3 eV. It then pulled it in up to 16 directions until it rested in a well 2 Å or more away, and relaxed up to six of those paths. r²SCAN ran up to four of the lowest. From r²SCAN's start, another learned potential then made bands to up to 32 points around the guest, and r²SCAN ran up to three of the lowest. Where r²SCAN met a lower start, both searches proposed again from there, for up to six rounds in all. r²SCAN's lowest band from the last start that moves the guest 1.8 Å or more is given, with any that ends in a well preferred.", "definitions": "The solution energy is the cell's with the guest, less the host's and that of an atom of the guest's element. Where the host relaxed to a lower state once the guest was taken out, that state is the reference (host_settled_by_eV). The barrier is the path's top over its start, and the top over the element is the sum of those two. Any settling of the glass along the path counts in its top and end. An element's reference is its crystal, relaxed in each functional: α-rhombohedral B. A rate is (kT/h) exp(−barrier/kT), with that prefactor assumed, for a guest that is already at the start. It ignores the hop back, and so is no rate of diffusion. Neighbours lie within 0.45 Å of the sum of the two covalent radii. Charges and volumes are Bader's, and are null where the program warned of unstable basins at or beside the guest, and for Be, whose charges proved erratic. Moments are Hirshfeld's, and in a host that is otherwise no magnet a small one on the cell alone may be an artefact. atoms_near lists those within 3.6 Å of the guest, by their x, y and z from it in Å. band is at the one k-point, and gives each image's distance of the guest from its start in Å, and its energy in eV. Of the other bands, an unfinished one was usually stopped as too high, so its top is no saddle, and one to no well ends under 0.05 eV below its top. band's_warnings are the program's own codes. estimated_change_at_a_relaxed_volume_eV comes from the pressures and the bulk modulus, and isn't included in any value.", "lab_check": "This missed its check. It rests on three loose measurements of Cu's activation energy, with a mark of 25% on average. The last probably includes the energy of solution, and our mean top over the element is 58% under it. We found no value that we could use for amorphous Ta–N, Ta–Si–N, Ti–Si–N, W–N or a carbide. In 32 scored cases in metallic glasses the same barrier was on average 53% off, and too low in all. So these single hops' barriers and rates shouldn't be taken for those of long-range diffusion. No solution energy was checked.", "known_errors": "Sites differ, so in nitrides and carbides a case's mean solution energy has a standard error of about 0.24 eV (34% of its typical size), and its mean barrier one of 0.23 eV (18%). In other hosts those are 0.16 eV (26%) and 0.18 eV (16%). A missed path leaves a barrier too high, and a missed site leaves a solution energy too high and usually its barrier too low. A settling of the glass that no run exposed counts as binding, and leaves a solution energy too low. The later rounds of the search lowered the first round's top by over 0.1 eV in 161 of 791 voids. In 5% of hops the motion across the top is chiefly the host's, so the barrier of the guest's own step may differ. In 15 cases, a search twice as hard from another seed moved 90 solution energies by a mean of 0.24 eV (31% of their mean size): 22 down and 14 up by over 0.1 eV, and at worst by 2.0. It moved 88 barriers by a mean of 0.29 eV (22% of their mean size): 22 down and 24 up by over 0.1 eV, and at worst by 2.5. It moved those 15 cases' mean barriers by a mean of 0.16 eV (12% of their mean size). Going from the one k-point to the mesh moved 1309 barriers of voids and vacancies by a mean of 0.05 eV (5% of their mean size), and a 3×3×3 mesh then moved 16 voids' barriers by a mean of 0.02 eV (1% of their mean size). VASP's r²SCAN, on the same structures, differed from 23 barriers by a mean of 0.005 eV (0.5% of their mean size). The test of a top's order left 13 voids' barriers unchanged, 12 of them in metallic glasses. Three more, in trial cells of nitrides, gave no comparison, as the repeat found a lower start. No larger cell was tried.", "the_host": {"cells": "3 periodic cells with no surface, chosen from four or five for a low energy and no strong Bragg peak, though so small a cell can be partly ordered or demixed. Learned potentials quenched them from the melt (PET-MAD-S 1.6 at about 300 K/ps), with springs to keep hot anions from pairing. The learned PET-MAD-S 1.6 annealed each briefly and kept whichever of 520 or more local disturbances, swaps of unlike atoms among them, lowered it, and r²SCAN relaxed it to about zero stress. Such a glass can still settle further, and a deposited film can be more porous, less pure or crystalline.", "atoms_in_a_cell": {"N": 36, "W": 72}, "in_r²SCAN_without_spin": {"density_g_cm3": 16.05, "one_cell's_rough_bulk_modulus_GPa": 280, "states_at_the_Fermi_level_per_eV_and_atom": 0.44, "mean_Bader_charges_e": {"N": -1.51, "W": 0.76}}}, "over_the_voids": {"top_over_the_element_eV": {"count": 6, "mean": {"r²SCAN": 1.34, "PBEsol": 1.19, "RPBE": 1.36}, "r²SCAN's_range": [0.79, 2.43], "r²SCAN's_standard_error": 0.24, "methods'_agreement_beyond_0.05_eV": {"on_each_member's_sign": {"agree": 6, "disagree": 0}, "on_each_pair's_order": {"agree": 11, "disagree": 0, "too_close_to_tell": 4}}}}, "voids": [{"cell": 1, "in_r²SCAN": {"start's_distance_from_the_void_Å": 1.9, "at_the_start": {"neighbours": {"N": {"count": 1, "shortest_Å": 1.42, "mean_Å": 1.42}, "W": {"count": 4, "shortest_Å": 2.14, "mean_Å": 2.35}}, "charge_e": 0.53, "volume_Å³": 7.9, "moment_μB": 0.0, "atoms_near": "N -0.08 -0.70 -1.23; W 1.22 -0.37 1.72; W -1.95 0.42 -0.94; W -1.13 1.18 1.65; N 2.50 0.12 0.31; N 0.66 -2.16 1.18; N -2.43 -0.33 0.96; W 1.98 -1.76 -0.65; N 0.64 1.37 2.73; N 1.85 1.42 -2.15; W 1.22 -0.61 -2.98; N -1.40 0.98 -2.81; W -1.81 3.00 -0.05; W 0.01 -2.88 -2.11"}, "host_atoms_displaced_over_1_Å_at_the_start": {}, "rise_in_the_cell's_pressure_on_insertion_GPa": 1.04, "estimated_change_at_a_relaxed_volume_eV": {"solution_energy": -0.02, "barrier": 0.01}, "at_the_top": {"neighbours": {"N": {"count": 2, "shortest_Å": 1.5, "mean_Å": 1.5}, "W": {"count": 4, "shortest_Å": 2.27, "mean_Å": 2.5}}, "charge_e": 1.28, "volume_Å³": 4.7, "moment_μB": 0.0, "atoms_near": "N -0.38 -1.28 -0.68; N 1.28 -0.09 0.78; N 0.92 1.05 -1.57; W -2.27 0.09 0.03; W -0.62 2.10 -0.99; W 1.38 -2.07 0.41; W 0.89 -0.99 -2.45; N -1.78 2.02 0.75; W 1.89 1.73 1.42; W 2.82 0.24 -1.04; N -2.42 1.28 -1.70; W -1.83 1.02 2.63; W -1.11 -3.24 0.12; W -1.75 -2.01 -2.20; N -0.87 -0.35 -3.37"}, "moving_most_across_the_top": "the guest", "at_the_end": {"neighbours": {"N": {"count": 1, "shortest_Å": 1.49, "mean_Å": 1.49}, "W": {"count": 7, "shortest_Å": 2.31, "mean_Å": 2.47}}, "charge_e": 0.02, "volume_Å³": 7.5, "moment_μB": 0.0}, "jump_Å": 3.69, "neighbours_left_behind": 5, "other_atoms_that_moved_over_1_Å": [], "band": [[0.0, 0.0], [0.6, 0.41], [0.9, 0.29], [1.4, 0.46], [1.9, 0.34], [2.2, 0.61], [2.7, 0.37], [3.2, -0.02], [3.5, -0.79], [3.7, -1.39]], "other_bands'_tops_eV": ["0.65", "0.65", "1.23 (unfinished)", "1.37 (unfinished)"], "moved_with_spin": false, "rise_in_the_cell's_pressure_from_start_to_top_GPa": -0.59}}, {"cell": 1, "top_over_the_element_eV": {"r²SCAN": 1.39, "PBEsol": 1.08, "RPBE": 1.44}, "in_r²SCAN": {"start's_distance_from_the_void_Å": 1.4, "at_the_start": {"neighbours": {"W": {"count": 5, "shortest_Å": 2.08, "mean_Å": 2.21}}, "charge_e": -0.89, "volume_Å³": 10.4, "moment_μB": 0.0, "atoms_near": "W 0.40 -1.80 0.97; W 0.13 1.71 -1.29; W -0.48 0.99 1.95; W 2.18 0.55 0.02; W -0.01 -1.28 -1.94; N 1.62 0.13 -2.07; N -1.21 0.36 -2.42; N -2.31 0.80 1.36; N 0.30 -0.76 2.71; N 1.62 1.52 1.87; N -0.28 -2.86 -0.75; W -2.12 2.78 0.21; N -3.19 -1.51 -0.13; W 0.74 3.39 0.96"}, "host_atoms_displaced_over_1_Å_at_the_start": {}, "rise_in_the_cell's_pressure_on_insertion_GPa": 0.66, "estimated_change_at_a_relaxed_volume_eV": {"solution_energy": -0.01, "barrier": 0.01}, "at_the_top": {"neighbours": {"N": {"count": 1, "shortest_Å": 1.46, "mean_Å": 1.46}, "W": {"count": 3, "shortest_Å": 2.19, "mean_Å": 2.37}}, "charge_e": 0.69, "volume_Å³": 7.7, "moment_μB": 0.0, "atoms_near": "N -0.72 1.04 0.73; N -1.62 -1.13 -0.71; W 1.99 -0.89 0.10; W 1.14 1.44 1.51; W -2.30 0.88 -0.63; N -1.44 -1.20 1.92; N 1.92 -0.40 2.05; N 1.22 -2.39 -1.22; N 0.28 0.65 -2.99; W 1.57 1.93 -1.87; W -0.59 3.09 -0.39; W 1.44 -1.01 -2.66; W -1.80 0.66 2.62; W -1.44 -1.15 -2.73; W -1.76 -2.74 0.56"}, "moving_most_across_the_top": "the guest", "at_the_end": {"neighbours": {"N": {"count": 1, "shortest_Å": 1.42, "mean_Å": 1.42}, "W": {"count": 4, "shortest_Å": 2.18, "mean_Å": 2.54}}, "charge_e": 0.68, "volume_Å³": 7.8, "moment_μB": 0.0}, "jump_Å": 2.18, "neighbours_left_behind": 3, "other_atoms_that_moved_over_1_Å": [], "band": [[0.0, 0.0], [0.2, 0.13], [0.8, 0.77], [1.3, 0.61], [1.6, 1.07], [2.0, 0.7], [2.2, 0.66]], "band's_warnings": ["neb_end_point"], "other_bands'_tops_eV": ["1.07", "1.07", "1.54 (unfinished)", "1.63 (unfinished)", "1.93 (unfinished)"], "moved_with_spin": false, "rise_in_the_cell's_pressure_from_start_to_top_GPa": -0.65}}, {"cell": 2, "doubts": ["Some of these results are doubtful; see the notes after them."], "top_over_the_element_eV": {"r²SCAN": 1.43, "PBEsol": 1.08, "RPBE": 1.42}, "host_settled_by_eV": {"r²SCAN": 0.36}, "in_r²SCAN": {"start's_distance_from_the_void_Å": 1.4, "at_the_start": {"neighbours": {"N": {"count": 2, "shortest_Å": 1.48, "mean_Å": 1.48}, "W": {"count": 5, "shortest_Å": 2.41, "mean_Å": 2.52}}, "charge_e": 1.08, "volume_Å³": 5.0, "moment_μB": 0.0}, "host_atoms_displaced_over_1_Å_at_the_start": {"N": 1}, "rise_in_the_cell's_pressure_on_insertion_GPa": 0.18, "estimated_change_at_a_relaxed_volume_eV": {"solution_energy": 0.0, "barrier": 0.0}, "at_the_top": {"neighbours": {"N": {"count": 2, "shortest_Å": 1.4, "mean_Å": 1.67}, "W": {"count": 2, "shortest_Å": 2.12, "mean_Å": 2.2}}, "charge_e": 0.95, "volume_Å³": 5.5, "moment_μB": 0.0, "atoms_near": "N 1.14 0.72 0.34; N -0.02 -1.75 -0.83; W -1.73 -1.14 0.44; W -1.07 -0.11 -2.00; N -1.69 0.88 1.34; N 0.48 1.19 -2.34; N -0.59 -2.12 1.79; W 2.49 1.04 -1.13; N 2.23 -1.77 0.99; N 2.24 -0.81 -1.87; W -2.83 1.24 -0.36; W 1.44 2.36 1.62; W 2.84 0.11 1.58; W 0.75 -3.19 0.54; W -0.27 2.92 -1.69; N 1.34 0.81 3.01; W -0.73 1.05 3.17; W 1.17 -1.66 2.81; N 0.26 3.50 0.22; W 0.99 -2.38 -2.49; W -1.41 3.02 1.35"}, "moving_most_across_the_top": "the guest", "at_the_end": {"neighbours": {"N": {"count": 4, "shortest_Å": 1.49, "mean_Å": 1.55}, "W": {"count": 5, "shortest_Å": 2.52, "mean_Å": 2.69}}, "charge_e": 2.3, "volume_Å³": 1.4, "moment_μB": 0.0}, "jump_Å": 2.32, "neighbours_left_behind": 6, "other_atoms_that_moved_over_1_Å": [], "band": [[0.0, 0.0], [0.9, 1.36], [1.3, 0.89], [1.4, 0.71], [1.4, 0.56], [1.5, 0.1], [1.8, 0.25], [2.1, 0.49], [2.3, 0.42]], "band's_warnings": ["neb_end_point"], "other_bands'_tops_eV": ["1.58", "1.80", "1.77 (unfinished)", "1.95 (unfinished)", "2.14 (unfinished)"], "moved_with_spin": false, "rise_in_the_cell's_pressure_from_start_to_top_GPa": 0.37}, "notes_on_the_results": {"doubts": ["The host settled by 0.4 eV around this guest, so its cell is no longer quite the one that other guests met."]}}, {"cell": 2, "doubts": ["Some of these results are doubtful; see the notes after them."], "top_over_the_element_eV": {"r²SCAN": 0.79, "PBEsol": 0.67, "RPBE": 0.86}, "in_r²SCAN": {"start's_distance_from_the_void_Å": 1.6, "at_the_start": {"neighbours": {"N": {"count": 1, "shortest_Å": 1.51, "mean_Å": 1.51}, "W": {"count": 5, "shortest_Å": 2.18, "mean_Å": 2.35}}, "charge_e": -0.07, "volume_Å³": 8.3, "moment_μB": 0.0}, "host_atoms_displaced_over_1_Å_at_the_start": {}, "rise_in_the_cell's_pressure_on_insertion_GPa": 0.91, "estimated_change_at_a_relaxed_volume_eV": {"solution_energy": -0.02, "barrier": 0.01}, "at_the_top": {"neighbours": {"N": {"count": 1, "shortest_Å": 1.51, "mean_Å": 1.51}, "W": {"count": 4, "shortest_Å": 2.14, "mean_Å": 2.24}}, "charge_e": -0.06, "volume_Å³": 8.2, "moment_μB": 0.0, "atoms_near": "N -0.41 -1.32 -0.60; W 1.72 -0.92 -0.89; W -1.59 1.43 0.33; W -0.58 0.09 -2.24; W 0.92 0.89 1.96; N 0.24 2.39 0.55; N -2.39 0.65 -1.32; W 2.25 1.85 -0.08; W -0.09 -2.83 0.74; N -2.56 0.06 1.58; N 2.44 0.89 -1.83; N 0.94 -0.95 2.91; W -2.58 -1.70 -1.34; W -1.40 -0.09 3.10; N -1.38 -2.03 2.43; W 0.03 -2.95 -2.06"}, "moving_most_across_the_top": "W, 3.4 Å from the guest", "at_the_end": {"neighbours": {"W": {"count": 6, "shortest_Å": 2.15, "mean_Å": 2.31}}, "charge_e": -0.84, "volume_Å³": 9.2, "moment_μB": 0.0}, "jump_Å": 2.26, "neighbours_left_behind": 3, "other_atoms_that_moved_over_1_Å": [], "band": [[0.0, 0.0], [0.0, 0.35], [0.1, -0.13], [0.5, 0.25], [1.2, 0.05], [1.8, -0.14], [1.9, -0.47], [2.2, -0.64], [2.3, -0.41], [2.3, 0.03], [2.3, -0.26]], "band's_warnings": ["neb_end_point"], "other_bands'_tops_eV": ["0.59", "0.76 (unfinished)", "1.40 (unfinished)", "1.40 (unfinished)", "1.40 (unfinished)"], "moved_with_spin": false, "rise_in_the_cell's_pressure_from_start_to_top_GPa": -0.48}, "notes_on_the_results": {"doubts": ["The motion across the top is chiefly that of other atoms, so the barrier of the hopping atom's own step may differ.", "Between its ends the band dips 0.4 eV below both, so the barrier isn't that of leaving the lowest state on the way."]}}, {"cell": 3, "doubts": ["Some of these results are doubtful; see the notes after them."], "top_over_the_element_eV": {"r²SCAN": 2.43, "PBEsol": 2.58, "RPBE": 2.34}, "host_settled_by_eV": {"r²SCAN": 1.75}, "in_r²SCAN": {"start's_distance_from_the_void_Å": 1.4, "at_the_start": {"neighbours": {"N": {"count": 2, "shortest_Å": 1.42, "mean_Å": 1.46}, "W": {"count": 3, "shortest_Å": 2.2, "mean_Å": 2.28}}, "charge_e": 0.99, "volume_Å³": 5.4, "moment_μB": 0.0, "atoms_near": "N -0.03 0.55 1.31; N -0.26 0.86 -1.21; W -1.92 -0.62 -0.87; W 1.21 -0.39 -1.87; W 0.63 -2.28 -0.04; N -0.28 -2.21 1.78; W -1.38 -0.71 2.53; W -1.22 2.24 1.58; N 2.43 -1.71 -0.89; W 1.00 0.92 2.91; N 1.77 2.61 -0.69; W -1.52 1.05 -2.80; W 0.17 3.00 -1.66; W -0.73 -2.54 -2.28; N -1.28 3.25 -0.21; N 3.46 0.21 0.65; N 2.21 -0.71 2.73"}, "host_atoms_displaced_over_1_Å_at_the_start": {"N": 3, "W": 2}, "rise_in_the_cell's_pressure_on_insertion_GPa": 1.6, "estimated_change_at_a_relaxed_volume_eV": {"solution_energy": -0.01, "barrier": -0.06}, "at_the_top": {"neighbours": {"N": {"count": 2, "shortest_Å": 1.4, "mean_Å": 1.5}, "W": {"count": 3, "shortest_Å": 2.04, "mean_Å": 2.24}}, "charge_e": 1.0, "volume_Å³": 5.5, "moment_μB": 0.0, "atoms_near": "N -0.09 1.30 0.53; N -0.14 -1.26 0.97; W 0.78 -1.63 -0.95; W -1.61 0.47 -1.55; W -1.27 0.21 2.03; N -0.04 1.82 -2.13; N 2.29 0.24 1.89; W 1.21 0.44 -2.70; W 1.20 2.00 1.90; W 1.47 -1.72 2.18; N 2.49 -0.82 -1.73; W -1.18 3.02 0.76; N -2.43 -1.47 -1.96; W -1.39 -2.94 1.51"}, "moving_most_across_the_top": "the guest", "at_the_end": {"neighbours": {"N": {"count": 1, "shortest_Å": 1.54, "mean_Å": 1.54}, "W": {"count": 7, "shortest_Å": 2.22, "mean_Å": 2.45}}, "charge_e": -0.12, "volume_Å³": 7.9, "moment_μB": 0.0}, "jump_Å": 2.72, "neighbours_left_behind": 3, "other_atoms_that_moved_over_1_Å": [], "band": [[0.0, 0.0], [0.0, 0.22], [0.5, 1.02], [1.2, 1.58], [1.3, 1.33], [1.2, 0.89], [1.2, 0.55], [1.3, 0.62], [2.1, -0.37], [2.6, -1.11], [2.7, -1.24]], "moved_with_spin": false, "rise_in_the_cell's_pressure_from_start_to_top_GPa": 1.19}, "notes_on_the_results": {"doubts": ["The guest was still finding lower places when its search ended, so fewer ways out of the last were tried.", "The host settled by 1.8 eV around this guest, so its cell is no longer quite the one that other guests met."]}}, {"cell": 3, "top_over_the_element_eV": {"r²SCAN": 1.09, "PBEsol": 1.09, "RPBE": 1.17}, "in_r²SCAN": {"start's_distance_from_the_void_Å": 4.5, "at_the_start": {"neighbours": {"W": {"count": 7, "shortest_Å": 2.16, "mean_Å": 2.32}}, "charge_e": -1.12, "volume_Å³": 9.7, "moment_μB": 0.0, "atoms_near": "W 2.08 -0.30 -0.49; W -2.23 0.19 -0.22; W -0.39 -2.21 0.49; W 0.76 2.12 0.44; W -0.15 -1.33 -1.97; W 0.05 1.41 -1.93; W 1.03 0.03 2.22; N -2.22 -1.58 0.89; W -1.94 -0.44 2.49; N -2.14 1.72 -1.74; N 2.95 -0.61 1.44; N -0.39 -0.96 3.45"}, "host_atoms_displaced_over_1_Å_at_the_start": {"W": 1}, "rise_in_the_cell's_pressure_on_insertion_GPa": 0.4, "estimated_change_at_a_relaxed_volume_eV": {"solution_energy": 0.0, "barrier": -0.02}, "at_the_top": {"neighbours": {"N": {"count": 1, "shortest_Å": 1.88, "mean_Å": 1.88}, "W": {"count": 5, "shortest_Å": 2.11, "mean_Å": 2.27}}, "charge_e": -0.57, "volume_Å³": 8.6, "moment_μB": 0.0, "atoms_near": "N -1.79 -0.58 0.07; W -0.09 -1.63 1.33; W -0.11 -1.32 -1.67; W 0.80 1.20 1.63; W -0.21 1.95 -0.97; N -1.32 1.94 0.77; W 2.47 0.95 -0.72; N -0.31 -2.78 -0.27; N -0.41 0.46 -2.91; W -3.07 1.04 -0.01; W 2.85 -1.03 1.19; N -1.49 -1.36 2.77; N 1.44 -2.09 2.34"}, "moving_most_across_the_top": "the guest", "at_the_end": {"neighbours": {"N": {"count": 1, "shortest_Å": 1.48, "mean_Å": 1.48}, "W": {"count": 5, "shortest_Å": 2.17, "mean_Å": 2.32}}, "charge_e": 0.08, "volume_Å³": 7.0, "moment_μB": 0.0}, "jump_Å": 2.85, "neighbours_left_behind": 6, "other_atoms_that_moved_over_1_Å": [], "band": [[0.0, 0.0], [0.4, 0.19], [1.0, 0.42], [1.6, 0.19], [1.8, 0.32], [2.0, 1.12], [2.4], [2.9, 1.68]], "other_bands'_tops_eV": ["2.00", "2.05 (unfinished)", "2.39 (unfinished)", "2.39 (unfinished)", "2.40 (unfinished)", "2.58 (unfinished)"], "moved_with_spin": false, "rise_in_the_cell's_pressure_from_start_to_top_GPa": 0.84}}], "run_times": ["a search for paths on the learned potential PET-MAD-S 1.6 (109 atoms): 2,119 s on 16 vCPUs (AMD EPYC).", "r²SCAN relaxations and elastic bands in our DFT code, for a guest in a void, 9 runs (109 atoms): 51 to 122 s each on one H100.", "searches for saddles and their ends with a learned potential, and not DFT, 9 runs (109 atoms): 63 to 196 s each on one shared H100.", "r²SCAN relaxations and elastic bands in our DFT code, for a guest in a void, 8 runs (109 atoms): 1,014 to 4,013 s each on 16 vCPUs (AMD EPYC 9755, AMD EPYC 9R45, Intel Xeon).", "searches for lower electronic states, and single points in r²SCAN, PBEsol and RPBE, in our DFT code, 5 runs (108 to 109 atoms): 29 to 94 s each on one H100.", "searches for lower electronic states, and single points in r²SCAN, PBEsol and RPBE, in our DFT code, 3 runs (109 atoms): 2,673 to 4,010 s each on 16 vCPUs (AMD EPYC, Intel Xeon, Intel Xeon 6975P-C).", "a search for paths on the learned potential PET-MAD-S 1.6, 2 runs (109 atoms): 1,597 to 1,941 s each on 4 vCPUs (AMD EPYC).", "r²SCAN relaxation of an element's crystal in our DFT code (12 atoms): 8 s on 8 vCPUs (AMD EPYC).", "PBEsol relaxation of an element's crystal in our DFT code (12 atoms): 7 s on 8 vCPUs (AMD EPYC).", "RPBE relaxation of an element's crystal in our DFT code (12 atoms): 7 s on 8 vCPUs (AMD EPYC).", "searches for lower electronic states, and single points in r²SCAN, PBEsol and RPBE, in our DFT code, 3 runs (108 atoms): 32 to 42 s each on one H200."]}